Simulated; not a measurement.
{"formula": "NaNiF4", "space_group": "P2_1/c", "property": "electric field gradients and quadrupole couplings", "method": {"name": "r²SCAN+U (U = 2.4 eV on Ni)", "program": "our DFT code", "known_error": "In our tests on 74 crystals, none a known magnet or with a U, 83 quadrupole couplings lay typically 10% from the measured ones, but small ones can be far off, and in four salts with nearly degenerate d orbitals Fe's Mössbauer splittings were mostly 1.6 to 3 times too large."}, "notes": ["The gradients are for atoms at rest. Vzz is the tensor's principal value of largest size. A coupling is the size of eQVzz/h, for the isotope's tabulated quadrupole moment Q (Stone, IAEA, INDC(NDS)-0833, 2021). A site's number counts its element's sites in the structure's order.", "The gradient at Ni is less sure than the known error says. In our repeats of gradients over 0.3 × 10²¹ V/m² that passed our other checks, our DFT code's and VASP's sizes differed by over a quarter at 17 of 48 sites of Ni and 12 of 44 of Ir, against 4% of all others.", "The gradients are those of the magnetic state, whose order, uneven filling of the orbitals or slight distortion can give a site a gradient or an asymmetry that the structure's symmetry forbids. Where it makes a site's atoms differ, the largest is given. An NQR line leaves out the hyperfine field of that order, which would split it.", "The remaining notes are on the crystal's structure and ground state.", "In our tests on five chlorides and bromides, the gap in r²SCAN with a U was up to 1.5 eV too narrow. We have tested no fluoride, whose gap may be several eV too narrow.", "r²SCAN+U can choose the wrong magnetic order, or give one to a crystal that really has none."], "caution": "The crystal's structure or ground state is in some doubt; see the notes after the results.", "values": {"sites": {"Na": {"Vzz_1e21_V_per_m2": 1.3, "asymmetry": 0.71, "Vzz_axis": "at 89° to its shortest bond (to F)", "isotope": "23Na", "quadrupole_coupling_size_MHz": 3.27, "highest_NQR_line_MHz": 1.77}, "Ni": {"Vzz_1e21_V_per_m2": -5.49, "asymmetry": 0.14, "isotope": "61Ni", "quadrupole_coupling_size_MHz": 21.5, "highest_NQR_line_MHz": 10.8}, "F1": {"Vzz_1e21_V_per_m2": 18.3, "asymmetry": 0.14}, "F2": {"Vzz_1e21_V_per_m2": 17.1, "asymmetry": 0.34}}}, "structure": {"cell": {"a": 5.648, "b": 4.817, "c": 5.487, "beta": 106.75}, "sites": [["Na", "2a", 0, 0, 0], ["Ni", "2d", 0.5, 0, 0.5], ["F", "4e", 0.1934, 0.136, 0.4011], ["F", "4e", 0.3895, 0.7218, 0.6681]], "relaxed_in": "r²SCAN+U (U = 2.4 eV on Ni)", "starting_structure": "a calculated one, made by putting other elements into a structure from the Materials Project or the Crystallography Open Database and relaxing it with the learned potential PET-OMat"}, "ground_state": {"method": "r²SCAN+U", "program": "our DFT code", "energy_above_hull_meV_per_atom": 14, "magnetic_order": "ferromagnetic", "kind_of_order_is_decided_in_this_method": false}, "notes_on_the_results": {"notes": ["The remaining notes are on the crystal's structure and ground state.", "The magnetic order is undecided, since the lowest states are too close to rank with confidence.", "The electrons with a U may settle in several states, and this is the lowest that a search found in this cell."]}, "run_times": {"this_property": ["Our DFT code, r²SCAN+U single point with electric field gradients (12 atoms, 288 k-points, spin-polarised): 26 s on 16 vCPUs (Intel Xeon)."]}}